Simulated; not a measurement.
{"formula": "TiRhSb", "space_group": "F-43m", "property": "band gap under pressure", "method": {"name": "r²SCAN, from cells of slightly less and more volume with the shape and atoms relaxed, at 0 K", "program": "dft", "known_error": "In our tests of r²SCAN on nine mostly stiff crystals without moments, the gap's dE/d ln V was on average 1.0 eV from the measured one and its dE/dP 7 meV per GPa, though a soft crystal's error per GPa can be many times that."}, "notes": ["The slopes leave out spin–orbit coupling, which can change them."], "caution": "Some of these results are doubtful; see the notes after them.", "structure": {"cell": {"a": 6.105}, "sites": [["Ti", "4a", 0, 0, 0], ["Rh", "4c", 0.25, 0.25, 0.25], ["Sb", "4b", 0.5, 0.5, 0.5]], "relaxed_in": "r²SCAN", "starting_structure": "a calculated one from the Materials Cloud three-dimensional crystals database, as copied in the data set Massive Atomic Diversity"}, "values": {"gap_slope_with_pressure_meV_per_GPa": 4.1, "gap_slope_with_log_volume_eV": -0.64, "least_direct_gap_slope_with_log_volume_eV": -2.11, "hydrostatic_bulk_modulus_GPa": 155}, "ground_state": {"method": "r²SCAN", "program": "dft", "energy_above_hull_meV_per_atom": 0, "band_gap_eV": 0.94, "band_gap_with_spin_orbit_eV": 0.9, "magnetic_order": "none"}, "notes_on_the_results": {"notes": ["With 2% less and more volume (steps of 0.02 in ln V), and the shape and atoms relaxed, the pressure changes by +3.24 and −2.95 GPa, which is a bulk modulus of 155 GPa.", "The r²SCAN gap changes by +12 meV when squeezed and by −13 meV when stretched, so dE/d ln V is −0.64 eV and dE/dP is 4.1 meV per GPa.", "The least direct gap changes by +42 meV when squeezed and by −42 meV when stretched, so its dE/d ln V is −2.11 eV and its dE/dP is 13.7 meV per GPa.", "A slope of under 1 eV in the volume is within the method's error, so even its sign is unsure.", "The remaining notes are on the crystal's structure and ground state.", "Without spin–orbit coupling, a narrow gap in r²SCAN of a compound of Sb, Te, Hg or Tl can be too wide as well as too narrow."]}, "run_times": {"this_property": ["r²SCAN relaxation in a fixed cell, 3 runs (3 atoms, 9×9×9 k-mesh, 1 step): 3 s each on 4 vCPUs (AMD EPYC), summing to 9 s.", "r²SCAN single point with band energies, 3 runs (3 atoms, 7×7×7 k-mesh, bands at 34 k-points): 2 to 3 s each on 4 vCPUs (AMD EPYC), summing to 7 s.", "Together these used 64 vCPU-seconds."]}}